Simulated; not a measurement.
{"film": "amorphous InGaZnO₄", "defect": "a proton", "series": "Protons in whole cells of amorphous In–Ga–Zn oxides, from film to film", "method": "Plane-wave PAW DFT in our DFT code, at the one k-point (¼, ¼, ¼) and at the film's own fixed lattice. r²SCAN found the structures, with the middle of a smooth cutoff at 330 eV in the searches and then at 540 eV. HSE06, DD-PBE0 and HISS are single points at those structures, at 510 eV. DD-PBE0 has 1/ε∞ = 0.276 of exact exchange, by the film's calculated ε∞, and HISS is a double range-separated hybrid. An even number of electrons was relaxed without spin, and then tested for a lower magnetic state in r²SCAN, but not in the hybrids. \"HSE06, relaxed\" has each structure converged again in HSE06. The search alone was at the k-point (½, ½, ½). A site is named by the metals about its O in the perfect film. The proton was relaxed from three starts on every O, and from more on the lower ones, with no anneal of the film. The hydride was relaxed in holes throughout the cell, and again about the lowest. A minimum or a hop wasn't kept if its atoms that move over 0.5 Å are 20 or more, and form a chain across the cell, and so join their own images. A glass can relax for good when it's disturbed. So at low or limiting minima the defect was undone and the film relaxed, and any gain of over 0.05 eV was added back there, and at each minimum that is nearer to that film than to the first. That test can miss a gain, so a low site may still owe some of its depth to one. It can also find a gain that a form hadn't taken, which puts that form too high. H⁻ was also searched at a few single sites of the same cell, at (¼, ¼, ¼) and with its hops. The lowest of those forms count too where, after tests for a chain and for a gain, they lie clearly under the others in r²SCAN or in a hybrid's single point. At −1, H was also searched throughout the cell as a hydroxyl beside two electrons that metals trap, mostly by drawing two metals together as the O between them made way. That search was at (¼, ¼, ¼), and passed over any form whose undoing left the glass itself lower. Each such form has its own correction for images. It had no hops, so how fast it arises is unknown. Hops between those minima were then tried in rounds, the likeliest to carry the flow first, by nudged elastic bands or from guessed saddles, and each saddle was converged and relaxed down both sides. It gets the lesser of their gains, and lies no lower than either. A converged elastic band also joins its own ends, at its top, and a low one that failed to was run longer, with twice the images. A band can step over a narrow saddle or a gain, or pass through a minimum or a hop that spans the cell, and so may join its ends too low. The search paired only minima whose O lie within 3.5 Å in the perfect film, and tried at most two hops between two O. But the film can shift two O together, so a last stage also allowed pairs whose O lie further apart, and any hop that was guessed to be low. It tried those that were likely to lower the way across, in up to six rounds. The long-range barrier is the top of the lowest way that was found from a site to its own periodic image, over the cell's lowest site, without the zero-point energy. The diffusivity D is that of one defect in equilibrium on the whole periodic network, as the mean of three axes. The search aims at the lowest way in any direction, so D is often that of one channel, which repeats from cell to cell. Rates are from harmonic transition-state theory with quantum modes and no thermal expansion, times Skodje and Truhlar's tunnelling factor for a parabolic barrier. A prefactor is one saddle's rate divided by exp(−barrier/kT), so it includes the zero-point energy, which the barrier leaves out. Every method's rate has r²SCAN's prefactor, in which any other mode within 15 cm⁻¹ of zero counts as 15. The modes are the whole cell's, at the search's settings. A site's share of the time includes its vibrations' free energy, and a rate from the lowest site counts only for that site's share. Only the sites and saddles that matter most were converged at 540 eV, and have their own hybrids and modes. The rest keep the search's energies, moved as those moved on average, though a hybrid can reorder them by a few tenths of an eV. A linear fit of ours, of the hybrids' energies to interatomic distances, then picked any further minima of charge +1 that a hybrid might put under the lowest, and up to three of those were converged too. One was passed over if it lay in another relaxed film, or if its own or a neighbour's undoing showed a gain in r²SCAN, or by that fit one of over half its depth in a hybrid. No value is the fit's. It also picked saddles to converge, where their assumed heights made a hybrid's way across seem too low or too high. A step's free energy is never taken as lower than that of either end. Where unconverged minima more than halved D in that way, the weightiest were converged too. A missed hop would make D too low, and a missed deeper site too high. A real film also has rarer and deeper sites than one cell, and other defects that trap, so fewer defects should move more slowly there. A formation energy has the Fermi level at the same method's conduction edge, with the atoms at rest, counts O from ½O₂ and H from ½H₂, and has Kumagai and Oba's correction for a charge's images, as the mean over the cell's converged structures at that charge. The level is the Fermi level at which the lowest forms that were found at the two charges tie, wherever they lie in the cell. It's counted from that edge, so one in the gap is negative. D at the edge is for the Fermi level at the conduction edge, if the proton freely becomes the cell's lowest hydride or, where that was searched, its lowest hydroxyl beside two trapped electrons, which are assumed not to move. It counts H's own three modes in each. A hydride can in fact hop, which may raise it by several decades where the (+1/−1) level is in the gap, while a lower form at −1 would lower it. In, Ga and Zn count as bonded to O within 2.65, 2.35 and 2.5 Å, and to H within 2.45, 2.2 and 2.25. A bond to O is broken or made if it passes that by 0.15 Å on both sides.", "film's_making": "The film is modelled by 8 cubic, periodic and stoichiometric cells of 168 atoms, with no surface and no hydrogen of their own. A learned potential cooled each from a melt, at 10 K/ps from 1,900 to 700 K, at no pressure. r²SCAN relaxed the cells to zero pressure, though a cube keeps a shear stress of about 1 GPa, and aged them: it put a vacancy (neutral, and +2) or a proton at each O, or a hydride beside each metal atom, relaxed, undid that and relaxed again, and kept any form that was over 0.04 eV lower with no O–O or metal–metal bond. A wider search can still find lower ones. A sputtered or ALD film isn't made so, and its structure may differ.", "known_errors": "In six cells of different compositions, r²SCAN's search went on with more starts at every O and about 70% more hops, but within its limits on which minima it pairs. That moved the barrier by at most 0.04 eV (3%), and D at 300 °C by at most 0.4 of a decade. An anneal by a learned potential, of 32 ps at up to 900 K, then led to a deeper site in two, by 0.12 and 0.18 eV (9 and 15% of the barrier, and about a decade in D), or in all six, by up to 0.5, if changes that span the cell count. In 14 cells the lowest site and the two weightiest saddles were converged again in a cell eight times as large, in r²SCAN at the lower cutoff and with no new search. The heights of 27 saddles moved by 0.12 eV (root mean square; 9% of the mean barrier), and by up to 0.3, while 1 didn't converge. None of those cells was of lowered density. Some of a site's depth in a hybrid may be a gain of the film's that r²SCAN lacks. The remaining tests were of single hops in such films. At the full cutoff and with opposite finite differences, 12 hops' r²SCAN prefactors moved by 0.08 of a decade (root mean square; 20%), but the harmonic approximation itself wasn't tested. At the same structures, 31 r²SCAN barriers differed in VASP by 0.05 eV (root mean square; 6%). Against the RPA at the same structures, 36 barriers of defects with H were on average 12% lower in r²SCAN, and 7 to 8% in HSE06 and DD-PBE0, while HISS's scattered by 12%. For 24 of bare vacancies, the root mean square difference was 5% in HSE06 and DD-PBE0, 10% in r²SCAN and 14% in HISS.", "lab_check": "For H⁺ in crystalline In₂O₃, HSE06's diffusivity at 450 °C was 6 times the measured one, within our bar of 30 times, but its activation energy was 44% (0.21 eV) too high, which misses our bar of 25%. In amorphous InGaZnO₄, HSE06's diffusivity (a geometric mean of eight cells) was off from four measured ones by a factor of 12 (from the logarithms' root mean square), within the bar of 30, being about 12 times too low at 100 °C and 19 times too high at 400. Its activation energy was 54% (0.44 eV) over the slope through those four, which misses the bar of 25%, and the other methods' were 46 to 68% over. The search was widened after the first comparison, in which HSE06 had a factor of 14 and 61%. The four are from one study, by way of a later paper's figure, of films rich in H whose ratio we took to be 1:1:1, and don't lie on one line: deuterium's slope up to 200 °C is 0.89 eV, and H's from 300 °C is 1.29. In crystalline ZnO, where we set no bar as measured slopes disagree, HSE06's diffusivity at 300 °C was about 85 times two measured ones, which traps may lower. Models of films' anneals and transistors' drift that were built on like calculations have missed their tests against measurements.", "cell": {"name": "cell 8", "atoms": "In24 Ga24 Zn24 O96", "side_Å": 12.92, "film's_density_g/cm³": 5.84, "defects_per_cm³": "5e+20"}, "search": "432 relaxations and 423 tried hops (18 of them in the last stage) gave 333 minima and 343 saddles that were kept. Of those, 7 sites and 22 tops were converged at 540 eV and kept, which in r²SCAN at 300 °C have 99% of the defect's time and 64% of the resistance. The main ones are given.", "lowest_sites": [{"site": "O 127 (InGa)", "hydrogen": [{"nearest_O_Å": 0.981, "next_O_Å": 2.0, "between_those_O_Å": 2.93, "nearest_O's_metals": "Ga at 1.90 Å (4 O), In at 2.17 Å (5 O)", "Bader_charge_e": 0.61}], "film's_change": {"furthest_move": "O by 0.24 Å"}, "over_the_lowest_eV": {"r²SCAN": 0.0, "HSE06": 0.0, "DD-PBE0": 0.0, "HISS": 0.02, "HSE06, relaxed": 0.0}, "share_of_the_defect's_time_in_r²SCAN": {"100 °C": "20%", "400 °C": "14%"}}, {"site": "O 80 (In2Ga)", "hydrogen": [{"nearest_O_Å": 0.963, "next_O_Å": 2.54, "between_those_O_Å": 2.77, "nearest_O's_metals": "In at 2.12 Å (6 O), In at 2.13 Å (6 O)", "Bader_charge_e": 0.58}], "film's_change": {"furthest_move": "Ga by 1.00 Å", "move_over_0.5_Å": "1 Ga and 1 In", "bonds_broken": "2 In–O and 1 Ga–O", "bonds_made": "2 In–O and 2 Ga–O"}, "over_the_lowest_eV": {"r²SCAN": 0.02, "HSE06": 0.01, "DD-PBE0": 0.01, "HISS": 0.0, "HSE06, relaxed": 0.0}, "share_of_the_defect's_time_in_r²SCAN": {"100 °C": "26%", "400 °C": "26%"}}, {"site": "O 127 (InGa)", "hydrogen": [{"nearest_O_Å": 0.998, "next_O_Å": 1.71, "between_those_O_Å": 2.68, "nearest_O's_metals": "Ga at 1.90 Å (4 O), In at 2.16 Å (5 O)", "Bader_charge_e": 0.62}], "film's_change": {"furthest_move": "O by 0.56 Å", "move_over_0.5_Å": "1 O", "bonds_made": "1 Zn–O"}, "over_the_lowest_eV": {"r²SCAN": 0.03, "HSE06": 0.0, "DD-PBE0": 0.0, "HISS": 0.03, "HSE06, relaxed": 0.0}, "share_of_the_defect's_time_in_r²SCAN": {"100 °C": "8%", "400 °C": "8%"}}, {"site": "O 127 (InGa)", "hydrogen": [{"nearest_O_Å": 0.987, "next_O_Å": 1.84, "between_those_O_Å": 2.82, "nearest_O's_metals": "Ga at 1.94 Å (4 O), In at 2.15 Å (5 O)", "Bader_charge_e": 0.61}], "film's_change": {"furthest_move": "Ga by 1.05 Å", "move_over_0.5_Å": "2 Ga, 1 O and 2 Zn", "bonds_broken": "2 Ga–O and 1 Zn–O", "bonds_made": "1 In–O, 2 Ga–O and 2 Zn–O"}, "over_the_lowest_eV": {"r²SCAN": 0.04, "HSE06": 0.07, "DD-PBE0": 0.07, "HISS": 0.08, "HSE06, relaxed": 0.07}, "share_of_the_defect's_time_in_r²SCAN": {"100 °C": "24%", "400 °C": "27%"}, "notes": ["Here or in a minimum beside it the film itself has relaxed for good, for which 0.22 eV, from the search, was added to every method's energy."]}], "lowest_way_across_in_r²SCAN": {"steps": 16, "sites": "O 119 (InGa2), O 127 (InGa), O 120 (In2Ga), O 163 (InGa2), O 84 (InGaZn), O 121 (GaZn2), O 76 (In2Ga), O 119 (InGa2)"}, "limiting_steps": [{"step": "the proton turns on its O", "top": "a saddle", "sites": ["InGa2"], "H_moves_Å": 1.15, "film's_change": {"furthest_move": "O by 0.45 Å"}, "hydrogen": [{"nearest_O_Å": 0.965, "next_O_Å": 2.37, "between_those_O_Å": 3.02, "nearest_O's_metals": "Ga at 1.89 Å (4 O), In at 2.14 Å (5 O)", "Bader_charge_e": 0.57}], "atoms_within_3.5_Å_of_the_moving_H_xyz": "H 0.00 0.00 0.00; O 0.69 -0.09 0.67; Ga 1.41 1.62 0.99; O 0.40 0.27 -2.32; Ga -2.26 -0.79 0.21; O -2.18 1.02 -0.34; O 0.03 2.62 0.13; O -1.57 -1.95 -1.01; In 0.55 -1.76 1.99; In 2.28 -0.24 -1.50; In -0.92 1.81 -1.90; O 1.06 -2.76 0.21; O -1.71 -1.66 1.76; O 2.47 1.63 -0.52; In -1.69 2.67 1.35; In 0.22 -3.00 -1.79", "imaginary_wavenumber_cm⁻¹": 125, "over_the_lowest_site_eV": {"r²SCAN": 1.22, "HSE06": 1.24, "DD-PBE0": 1.23, "HISS": 1.26}, "prefactor_from_r²SCAN's_lowest_site_THz": {"100 °C": 3.7, "200 °C": 3.7, "300 °C": 3.8, "400 °C": 3.8}, "share_of_the_network's_resistance_in_r²SCAN": {"100 °C": "47%", "400 °C": "12%"}, "notes": ["Converging it again in HSE06 moved an atom by 0.8 Å, to another structure, so that has no value."]}, {"step": "the film rearranges about the defect", "top": "a saddle", "sites": ["GaZn3"], "H_moves_Å": 0.69, "film's_change": {"furthest_move": "O by 1.31 Å", "move_over_0.5_Å": "6 O, 1 Zn and 2 Ga", "bonds_broken": "2 Ga–O and 3 Zn–O", "bonds_made": "1 In–O, 1 Ga–O and 2 Zn–O"}, "hydrogen": [{"nearest_O_Å": 1.008, "next_O_Å": 1.64, "between_those_O_Å": 2.64, "nearest_O's_metals": "Ga at 1.87 Å (5 O), Zn at 1.96 Å (4 O), Zn at 2.50 Å (5 O)", "Bader_charge_e": 0.62}], "atoms_within_3.5_Å_of_the_moving_H_xyz": "H 0.00 0.00 0.00; O 0.80 -0.36 0.50; O -1.32 0.72 -0.64; Ga 1.89 1.17 0.47; Zn 0.03 -2.10 0.94; Zn 1.66 -1.12 -1.72; O 0.16 -2.49 -0.98; O 2.06 0.83 -1.52; Zn -1.10 2.51 0.36; O 0.75 2.52 0.85; O -1.85 -1.75 1.26; In -2.93 -0.37 0.31; Ga -1.58 1.62 -2.27", "imaginary_wavenumber_cm⁻¹": 93, "over_the_lowest_site_eV": {"r²SCAN": 1.41, "HSE06": 1.44, "DD-PBE0": 1.45, "HISS": 1.54, "HSE06, relaxed": 1.43}, "prefactor_from_r²SCAN's_lowest_site_THz": {"100 °C": 130.0, "200 °C": 120.0, "300 °C": 110.0, "400 °C": 110.0}, "share_of_the_network's_resistance_in_r²SCAN": {"100 °C": "5%", "400 °C": "6%"}}, {"step": "the proton moves to another O, with its O–H bond whole at the top", "top": "a saddle", "sites": ["InGaZn", "In2GaZn"], "H_moves_Å": 1.42, "film's_change": {"furthest_move": "Zn by 1.62 Å", "move_over_0.5_Å": "1 Zn, 1 In and 1 O", "bonds_broken": "2 In–O and 2 Zn–O", "bonds_made": "1 In–O and 1 Zn–O"}, "hydrogen": [{"nearest_O_Å": 1.026, "next_O_Å": 1.58, "between_those_O_Å": 2.51, "nearest_O's_metals": "Ga at 1.84 Å (4 O), Zn at 1.93 Å (3 O), In at 2.43 Å (6 O)", "Bader_charge_e": 0.64}], "atoms_within_3.5_Å_of_the_moving_H_xyz": "H 0.00 0.00 0.00; O 0.39 0.30 0.90; O 0.10 0.03 -1.58; Zn 1.77 1.29 -0.01; Ga -0.64 1.38 1.98; Ga -1.42 0.89 -2.19; In 0.23 -1.99 -2.01; O 0.50 -2.61 1.02; O -1.95 1.96 -0.76; In 1.34 -1.29 2.48; O -2.42 0.91 1.92; O 2.07 -2.38 -1.11; O 3.37 0.19 -0.09; O -0.50 3.14 1.44", "imaginary_wavenumber_cm⁻¹": 84, "over_the_lowest_site_eV": {"r²SCAN": 1.34, "HSE06": 1.33, "DD-PBE0": 1.33, "HISS": 1.38, "HSE06, relaxed": 1.33}, "prefactor_from_r²SCAN's_lowest_site_THz": {"100 °C": 16.0, "200 °C": 14.0, "300 °C": 12.0, "400 °C": 11.0}, "share_of_the_network's_resistance_in_r²SCAN": {"100 °C": "7%", "400 °C": "8%"}}, {"step": "the proton moves to another O", "top": "a saddle", "sites": ["In2Ga", "InGa2"], "H_moves_Å": 1.08, "film's_change": {"furthest_move": "Ga by 0.49 Å", "bonds_made": "1 Ga–O"}, "hydrogen": [{"nearest_O_Å": 1.178, "next_O_Å": 1.26, "between_those_O_Å": 2.38, "nearest_O's_metals": "Ga at 1.89 Å (4 O), Ga at 2.00 Å (4 O), In at 2.30 Å (6 O)", "Bader_charge_e": 0.6}], "atoms_within_3.5_Å_of_the_moving_H_xyz": "H 0.00 0.00 0.00; O -0.52 0.93 0.49; O 0.30 -1.22 -0.08; In -0.25 -0.76 2.02; Ga -2.45 0.54 0.11; Ga 0.36 2.57 0.77; O -2.31 -0.70 -1.24; In 1.49 1.06 -2.04; In -0.60 -1.76 -2.10; Ga 2.07 -1.89 -0.33; O 2.75 -0.07 -0.66; O -2.47 -0.68 1.59; O 1.52 2.65 -0.67; O -0.43 1.59 -2.71; O 1.55 0.08 2.81; O 0.89 -0.69 -3.11", "imaginary_wavenumber_cm⁻¹": 804, "over_the_lowest_site_eV": {"r²SCAN": 1.27, "HSE06": 1.33, "DD-PBE0": 1.37, "HISS": 1.55, "HSE06, relaxed": 1.33}, "prefactor_from_r²SCAN's_lowest_site_THz": {"100 °C": 340.0, "200 °C": 160.0, "300 °C": 96.0, "400 °C": 69.0}, "share_of_the_network's_resistance_in_r²SCAN": {"100 °C": "2%", "400 °C": "1%"}, "sets_the_barrier_in": ["r²SCAN", "HSE06", "HSE06, relaxed"]}, {"step": "the proton turns on its O", "top": "a saddle", "sites": ["Zn4"], "H_moves_Å": 1.38, "film's_change": {"furthest_move": "O by 0.37 Å"}, "hydrogen": [{"nearest_O_Å": 0.976, "next_O_Å": 1.93, "between_those_O_Å": 2.75, "nearest_O's_metals": "Zn at 2.02 Å (4 O), Zn at 2.05 Å (4 O), Zn at 2.11 Å (4 O)", "Bader_charge_e": 0.59}], "atoms_within_3.5_Å_of_the_moving_H_xyz": "H 0.00 0.00 0.00; O 0.06 -0.64 -0.73; O 0.90 1.56 0.70; Zn -0.38 0.71 -2.16; Zn -0.30 1.07 2.06; Zn 1.89 -1.39 -0.19; O -2.17 0.94 1.29; Zn -2.82 0.23 -0.34; Zn -0.62 -2.52 -1.41; O 2.48 -0.97 1.59; O -0.17 -0.59 3.09; O 0.00 2.58 -1.83; Zn 2.56 1.14 1.50; O -2.30 1.03 -2.00; O 1.12 -3.19 -0.73", "imaginary_wavenumber_cm⁻¹": 226, "over_the_lowest_site_eV": {"r²SCAN": 1.32, "HSE06": 1.32, "DD-PBE0": 1.33, "HISS": 1.38, "HSE06, relaxed": 1.32}, "prefactor_from_r²SCAN's_lowest_site_THz": {"100 °C": 25.0, "200 °C": 24.0, "300 °C": 23.0, "400 °C": 22.0}, "share_of_the_network's_resistance_in_r²SCAN": {"100 °C": "0%", "400 °C": "1%"}, "sets_the_barrier_in": ["HISS"]}, {"step": "the proton moves to another O", "top": "a saddle", "sites": ["In2Ga2", "In2Ga"], "H_moves_Å": 0.93, "film's_change": {"furthest_move": "O by 0.50 Å", "bonds_made": "1 Ga–O"}, "hydrogen": [{"nearest_O_Å": 1.14, "next_O_Å": 1.35, "between_those_O_Å": 2.48, "nearest_O's_metals": "Ga at 1.93 Å (4 O), In at 2.19 Å (5 O), In at 2.24 Å (6 O)", "Bader_charge_e": 0.63}], "atoms_within_3.5_Å_of_the_moving_H_xyz": "H 0.00 0.00 0.00; O -0.35 0.26 -1.05; O 0.56 -0.09 1.23; In -1.00 1.74 1.55; In 1.19 1.85 -1.40; O 2.35 -0.09 -1.16; O -2.35 0.22 1.20; In -0.36 -1.73 -1.98; O 0.59 2.68 0.51; Ga -1.99 1.08 -1.64; Ga 0.48 -1.54 2.37; O 0.87 -2.74 -0.69; In 2.82 -0.54 0.83; O -2.14 -2.20 -0.83; O -2.15 2.55 -0.56; Ga -3.26 -1.08 0.28", "imaginary_wavenumber_cm⁻¹": 497, "over_the_lowest_site_eV": {"r²SCAN": 1.32, "HSE06": 1.35, "DD-PBE0": 1.36, "HISS": 1.37, "HSE06, relaxed": 1.36}, "prefactor_from_r²SCAN's_lowest_site_THz": {"100 °C": 170.0, "200 °C": 89.0, "300 °C": 58.0, "400 °C": 43.0}, "share_of_the_network's_resistance_in_r²SCAN": {"100 °C": "0%", "400 °C": "0%"}, "sets_the_barrier_in": ["DD-PBE0"]}], "long-range_barrier_eV": {"r²SCAN": 1.27, "HSE06": 1.33, "DD-PBE0": 1.36, "HISS": 1.38, "HSE06, relaxed": 1.33}, "its_range_across_methods": {"eV": 0.11, "percent_of_their_mean": 8}, "that_barrier_plus_the_lowest_site's_formation_energy_eV": {"r²SCAN": 0.03, "HSE06": 0.3, "DD-PBE0": 0.72, "HISS": 0.68, "HSE06, relaxed": 0.32}, "level_(+1/−1)_between_the_lowest_forms,_with_H⁻_alone_at_−1,_from_the_conduction_edge_eV": {"r²SCAN": 1.06, "HSE06": 0.85, "DD-PBE0": 0.44, "HISS": 0.44, "HSE06, relaxed": 0.82}, "methods_agree_on_that_one's_sign": true, "note_on_it": "In r²SCAN it rests on a shallow trap, whose electrons the band may take in a larger cell.", "diffusivity": {"100 °C": {"log10_of_D_in_cm²/s": {"r²SCAN": -18.8, "HSE06": -18.9, "DD-PBE0": -19.0, "HISS": -19.9, "HSE06, relaxed": -18.9}, "range_in_decades": 1.1, "log10_of_D_at_the_edge": "the same", "proton's_over_deuteron's_in_r²SCAN": 1.4}, "200 °C": {"log10_of_D_in_cm²/s": {"r²SCAN": -15.3, "HSE06": -15.3, "DD-PBE0": -15.4, "HISS": -16.1, "HSE06, relaxed": -15.3}, "range_in_decades": 0.8, "log10_of_D_at_the_edge": "the same", "proton's_over_deuteron's_in_r²SCAN": 1.4}, "300 °C": {"log10_of_D_in_cm²/s": {"r²SCAN": -13.0, "HSE06": -13.0, "DD-PBE0": -13.1, "HISS": -13.6, "HSE06, relaxed": -13.0}, "range_in_decades": 0.6, "log10_of_D_at_the_edge": "the same", "proton's_over_deuteron's_in_r²SCAN": 1.4}, "400 °C": {"log10_of_D_in_cm²/s": {"r²SCAN": -11.4, "HSE06": -11.4, "DD-PBE0": -11.5, "HISS": -11.9, "HSE06, relaxed": -11.4}, "range_in_decades": 0.5, "log10_of_D_at_the_edge": "the same", "proton's_over_deuteron's_in_r²SCAN": 1.4}}, "Arrhenius_fit_of_D": {"activation_energy_eV": {"r²SCAN": 1.23, "HSE06": 1.25, "DD-PBE0": 1.26, "HISS": 1.33, "HSE06, relaxed": 1.25}, "log10_of_D0_in_cm²/s": {"r²SCAN": -2.2, "HSE06": -2.0, "DD-PBE0": -2.0, "HISS": -2.0, "HSE06, relaxed": -2.0}}, "notes": ["The defect was undone at 71 minima of charge +1, and gains of up to 0.22 eV were added back at 30 of all 333. Without that, r²SCAN's barrier in the search would be 1.46 eV and not 1.27.", "At 1 of the converged sites and tops the run in relaxed HSE06 failed or moved away, so the HSE06 single point stands in, plus the others' mean change on relaxing."], "run_times": ["rough r²SCAN relaxations of a search, in our DFT code, 9 runs (168 atoms): 31 to 111 s each on 4 vCPUs (AMD EPYC).", "rough r²SCAN searches for saddles, from guesses or nudged elastic bands, with their descents, in our DFT code, 24 runs (169 atoms): 574 to 1,458 s each on 4 vCPUs (AMD EPYC, Intel Xeon).", "rough r²SCAN searches for saddles, from guesses or nudged elastic bands, with their descents, in our DFT code, 87 runs (169 atoms): 25 to 129 s each on one H200.", "rough r²SCAN searches for saddles, from guesses or nudged elastic bands, with their descents, in our DFT code, 24 runs (169 atoms): 40 to 105 s each on one H100.", "rough r²SCAN relaxations of a search, in our DFT code, 13 runs (168 atoms): 9 to 16 s each on one H100.", "rough r²SCAN relaxations of a search, in our DFT code, 52 runs (168 atoms): 7 to 19 s each on one H200.", "rough r²SCAN searches for saddles, from guesses or nudged elastic bands, with their descents, in our DFT code, 18 runs (169 atoms): 176 to 1,198 s each on 8 vCPUs (AMD EPYC, Intel Xeon).", "rough r²SCAN nudged elastic bands with twice the images, and their saddles and descents, in our DFT code (169 atoms): 1,060 s on 8 vCPUs (AMD EPYC).", "rough r²SCAN relaxations of a search, in our DFT code, 3 runs (168 atoms): 28 to 78 s each on 8 vCPUs (AMD EPYC, Intel Xeon).", "r²SCAN relaxation and single point, in our DFT code, 5 runs (169 atoms): 12 to 17 s each on one H200.", "single points in HSE06, DD-PBE0, HISS, with the search for lower states, in our DFT code, 11 runs (169 atoms): 37 to 52 s each on one H200.", "HSE06 relaxation and single point, in our DFT code, 5 runs (169 atoms): 21 to 32 s each on one H200.", "the whole cell's rough r²SCAN force constants, by finite differences, in our DFT code, 15 runs (169 atoms): 121 to 263 s each on one H200.", "single points in HSE06, DD-PBE0, HISS, with the search for lower states, in our DFT code, 18 runs (169 atoms): 39 to 65 s each on one H100.", "HSE06 relaxation and single point, in our DFT code, 2 runs (169 atoms): 25 to 26 s each on one H100.", "r²SCAN relaxation and single point, in our DFT code, 2 runs (169 atoms): 16 to 18 s each on one H100.", "the whole cell's rough r²SCAN force constants, by finite differences, in our DFT code, 14 runs (169 atoms): 140 to 213 s each on one H100.", "r²SCAN saddle search and single point, in our DFT code, 2 runs (169 atoms): 15 to 18 s each on one H100.", "HSE06 saddle search and single point, in our DFT code, 11 runs (169 atoms): 26 to 41 s each on one H200.", "r²SCAN saddle search and single point, in our DFT code, 11 runs (169 atoms): 13 to 23 s each on one H200.", "HSE06 saddle search and single point, in our DFT code, 11 runs (169 atoms): 29 to 87 s each on one H100.", "the molecule H₂ in each method, in our DFT code (2 atoms): 114 s on 8 vCPUs (AMD EPYC).", "r²SCAN saddle search and single point, in our DFT code, 9 runs (169 atoms): 210 to 684 s each on 8 vCPUs (AMD EPYC, Intel Xeon)."]}